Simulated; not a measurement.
{"formula": "Zr3Al3C5", "space_group": "P6_3/mmc", "property": "thermal expansion", "method": {"name": "harmonic phonons by finite displacements in r²SCAN", "program": "Our DFT code for the forces and phonopy 4.13 for the interpolation, with our own scripts for the force constants and sums", "known_error": "In our tests of r²SCAN, 11 of 136 crystals with a measured structure had an imaginary mode, and in 7 crystals whose lowest mode was at 20i to 73i cm⁻¹, VASP's lay within 9 cm⁻¹ of it."}, "notes": ["The electrons are smeared by 0.15 eV, which weakens any anomaly that comes from the Fermi surface.", "In a metal an imaginary mode can depend on the functional: in our test on a compound without moments, one of about 70i cm⁻¹ in r²SCAN was a real 75 in PBEsol.", "The k-points can move a metal's low modes far: in our tests a denser mesh raised one by half in one metal, and made a large imaginary one real in another."], "structure": {"cell": {"a": 3.348, "c": 27.638}, "sites": [["Zr", "2a", 0, 0, 0], ["Zr", "4f", "1/3", "2/3", 0.5955], ["Al", "2b", 0, 0, 0.25], ["Al", "4f", "1/3", "2/3", 0.1774], ["C", "2c", "1/3", "2/3", 0.25], ["C", "4e", 0, 0, 0.1525], ["C", "4f", "1/3", "2/3", 0.0502]], "relaxed_in": "r²SCAN", "starting_structure": "a calculated one from the Materials Project"}, "values": {"mean_linear_expansion_at_300_K_1e-6_per_K": null}, "ground_state": {"method": "r²SCAN", "program": "our DFT code", "energy_above_hull_meV_per_atom": 0, "magnetic_order": "none"}, "notes_on_the_results": {"notes": ["No expansion was calculated, since the quasi-harmonic approximation needs every phonon to be real.", "There are imaginary modes at 2 of the 4 wavevectors that were calculated. The lowest calculated mode is 54i cm⁻¹ at M. It has 87% of its kinetic energy on Al, and moves the atoms mostly along c. Al moves furthest. So the crystal, as calculated, would distort at 0 K, unless zero-point motion prevents it. Heat can make such a structure stable, which harmonic phonons can't show. The interpolation between the waves goes down to 91i cm⁻¹, which may be its own error."]}, "run_times": {"this_property": ["Our DFT code, r²SCAN single point (22 atoms, 288 k-points): 35 s on 4 vCPUs (AMD EPYC).", "Our DFT code, r²SCAN single point, 73 runs: from 17 s (22 atoms, 512 k-points) to 5.2 min (44 atoms, 256 k-points) on 16 vCPUs (AMD EPYC), summing to 1.9 h.", "phonopy, phonon spectrum and thermal properties from given force constants (22 atoms): 2 s on 4 vCPUs (AMD EPYC).", "phonopy, phonon density of states from given force constants (22 atoms): 2 s on 4 vCPUs (AMD EPYC).", "Together these used 31 vCPU-hours."]}}